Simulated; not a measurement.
{"formula": "RbClO3", "space_group": "R3m", "property": "band gap", "method": {"name": "HSE06, without phonons or spin–orbit coupling, but for the values that name the coupling", "program": "dft"}, "notes": ["Coordinates of k are in the reciprocal axes of the conventional cell."], "caution": "The crystal's structure or ground state is in some doubt; see the notes after the results.", "structure": {"cell": {"a": 6.077, "c": 8.113}, "sites": [["Rb", "3a", 0, 0, 0], ["Cl", "3a", 0, 0, 0.4665], ["O", "9b", 0.1314, 0.8686, 0.3961]], "relaxed_in": "r²SCAN", "starting_structure": "a measured one from the Crystallography Open Database"}, "values": {"band_gap_eV": 6.88, "gap_type": "direct", "valence_top_at": "zone-boundary point k = (0, 0, 1.5)", "conduction_bottom_at": "zone-boundary point k = (0, 0, 1.5)", "least_direct_gap_eV": 6.88, "band_gap_with_spin_orbit_eV": 6.87}, "ground_state": {"method": "r²SCAN", "program": "dft", "energy_above_hull_meV_per_atom": 97, "band_gap_eV": 5.66, "magnetic_order": "none"}, "notes_on_the_results": {"notes": ["The gap with spin–orbit coupling is HSE06's, less the 0.01 eV that the coupling takes from the gap in r²SCAN on this structure.", "The remaining notes are on the crystal's structure and ground state.", "Learned potentials relaxed some other structures of this formula and put them higher, and DFT didn't calculate them, so one may still be lower."], "on_the_method": {"known_error": "In our tests on 19 crystals other than halides to which it gave over 6 eV, HSE06 missed the measured gap, mostly an edge of absorption, by 0.65 eV on average, and was usually too narrow."}}, "run_times": {"this_property": ["HSE06 single point with band energies (5 atoms, 54 k-points, bands at 2 k-points): 7 s on 16 vCPUs (AMD EPYC).", "r²SCAN+SOC single point with band energies (5 atoms, 108 k-points, with a search for the band edges over many further k-points): 10 s on 16 vCPUs (AMD EPYC).", "Together these used 4.5 vCPU-minutes.", "Of these, the runs added for a study of the band edges with spin–orbit coupling (methods run: r²SCAN+SOC) used 2.7 vCPU-minutes.", "A calculation may also rest on runs that weren't added for it."]}}